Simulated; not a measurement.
{"formula": "MgSiAsP", "space_group": "Cc", "property": "core-level binding energy in X-ray photoemission", "of": {"line": "Mg 2p3/2"}, "method": {"name": "HSE06 without the valence electrons' spin–orbit coupling, with a core electron taken out of one atom in a supercell of 64 atoms, and the valence electrons relaxed (ΔSCF)", "program": "dft", "known_error": "In our tests without moments, this calculation in HSE06 missed 25 measured lines of B to Ti by 0.45 eV on average, mostly on the low side."}, "notes": ["The hole leaves the supercell charged. The DFT code adds 0.23 eV for its periodic images, with the electrons' permittivity of 8.1 to 8.5 that it gives in r²SCAN.", "Counted from the valence band's top, an energy tells as much of that top as of the atom's charge, and a spectrum that is counted from the Fermi level would lie higher.", "The energies are the calculation's own, with no measured line to set their scale. In the supercell, the DFT code's search for a lower state of the electrons was off. Satellites, vibrations and surfaces are left out.", "The remaining notes are on the crystal's structure and ground state.", "The gap in r²SCAN is typically 20 to 30% too narrow, by our tests."], "structure": {"cell": {"a": 8.232, "b": 8.232, "c": 6.594, "beta": 127.78}, "sites": [["Mg", "4a", 0, 0.1317, 0], ["Si", "4a", 0.0118, 0.3802, 0.4996], ["As", "4a", 0.1519, 0.1429, 0.7494], ["P", "4a", 0.1127, 0.3969, 0.2502]], "relaxed_in": "r²SCAN", "starting_structure": "a calculated one from the Open Quantum Materials Database"}, "values": {"binding_energy_from_the_valence_band_top_eV": 49.12, "counted_from": "the valence band's top"}, "ground_state": {"method": "r²SCAN", "program": "dft", "energy_above_hull_meV_per_atom": 2, "magnetic_order": "none"}, "notes_on_the_results": {"notes": ["The same calculation in plain r²SCAN gives 50.73 eV. Part of that difference is the core's own, and alike in all of the element's crystals."]}, "run_times": {"this_property": ["HSE06 single point (8 atoms, 72 k-points): 21 s on 16 vCPUs (AMD EPYC).", "r²SCAN DFPT permittivity and Born charges with their ground state (8 atoms, 5×5×5 k-mesh, further k-points of its own for the field's response): 34 s on 16 vCPUs (AMD EPYC).", "pydefect, image-charge correction: 2 s on 4 vCPUs (AMD EPYC).", "HSE06 ΔSCF core-level binding energy from a ground state and a spin-polarised core-hole run (64 atoms, 9 k-points): 53 min on 32 vCPUs (Intel Xeon).", "r²SCAN single point (8 atoms, 72 k-points): 9 s on 4 vCPUs (AMD EPYC).", "r²SCAN ΔSCF core-level binding energy from a ground state and a spin-polarised core-hole run (64 atoms, 9 k-points): 2.1 min on 16 vCPUs (AMD EPYC).", "Together these used 29 vCPU-hours."]}}